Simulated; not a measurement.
{"formula": "ZnInGeAs3", "space_group": "Cm", "property": "point defect", "of": {"defect": "As vacancy", "site": ["As", "2a", 0.5065, 0, 0.229]}, "method": {"name": "HSE06 supercell at one k-point, with the atoms held where r²SCAN+rVV10 left them after a search in PBEsol, and corrected for its size", "program": "VASP 6.6.1, with our DFT code for the band gap and the permittivities, and pydefect 0.10.1 for the correction", "known_error": "Seven anion vacancies' levels were 0.5 eV from measured ones on average; those tests had no host whose gap r²SCAN closes."}, "notes": ["A shallow level's depth isn't the hybrid's own, since the model takes its mass and permittivity from the study in r²SCAN."], "caution": "Some of these results are doubtful; see the notes after them.", "values": {"host_band_gap_eV": 0.3, "stable_charges": [1, 0], "further_charges_may_be_stable": true, "transition_levels": [{"charges": "+1/0", "above_valence_band_eV": 0.3, "below_conduction_band_eV": 0.0, "kind": "shallow donor"}]}, "structure": {"cell": {"a": 13.531, "b": 4.082, "c": 5.804, "beta": 115.29}, "sites": [["Zn", "2a", 0, 0, 0], ["In", "2a", 0.3321, 0, 0.3172], ["Ge", "2a", 0.662, 0, 0.6373], ["As", "2a", 0.1545, 0, 0.8793], ["As", "2a", 0.5065, 0, 0.229], ["As", "2a", 0.8328, 0, 0.5982]], "relaxed_in": "r²SCAN+rVV10", "starting_structure": "a calculated one from the Alexandria database"}, "ground_state": {"method": "r²SCAN+rVV10", "program": "our DFT code", "energy_above_hull_meV_per_atom": 26, "magnetic_order": "none"}, "notes_on_the_results": {"notes": ["Charges from +3 to −1 were calculated, in a supercell of 48 atoms whose images lie 10.0 Å apart. There, at one mean-value k-point, away from Γ, VASP relaxed 15 defect structures with PBEsol, and then, with r²SCAN+rVV10, the best at each charge that the defect held. A relaxation stops, often at its first step in the second functional, once it is predicted to gain under 4 meV more in the first or 8 meV in the second, and that gain is counted. One that runs out of steps may have up to 50 meV left. The size correction (after Kumagai and Oba) uses a static permittivity of 14.4 to 15.1 by axis, from our DFT code's perturbation theory with r²SCAN. That functional gives this crystal next to no gap, so the permittivity is a rough one, from a coarse k-mesh that avoids the points of high symmetry. Of three sites it is on the one that is lowest at a charge of +3, by 0.05 and 0.10 eV in PBEsol. Its other charges were started only there, and on another site its levels may differ.", "VASP then ran HSE06 on three of the defect's structures and on the perfect cell, with the atoms held. Those are the states that were stable in r²SCAN or might become so, and the hybrid hasn't tested any other charge. The valence-band top is the perfect cell's highest level, moved by r²SCAN's step from its k-point to the true top, and the gap of 0.3 eV is HSE06's by our DFT code.", "As the Fermi level rises through the gap, the defect's charge seems to go from +1 to 0. (+1/0) is shallow: no deeper state of its electron was found, and a hydrogen-like model with a calculated band mass of 0.069 free-electron masses binds it by under 0.01 eV. No negative state was found to be stable in the gap (though the crossing (+1/−1) lies only 0.13 eV inside the conduction band).", "Counting from the valence-band top, the study from r²SCAN+rVV10's energies, in the same gap, has (+1/0) at 0.23 eV.", "At a charge of +1, its nearest Ge (at first 2.40 Å away) moves about 0.45 Å inwards, its 2 nearest Zn (at first 2.42 Å away) move about 0.4 Å outwards, and its nearest In (at first 2.62 Å away) moves about 0.2 Å outwards.", "With so narrow a gap in r²SCAN the bands are far from parabolic, so the band mass is rough, and so is a shallow level's depth.", "The study in r²SCAN has these doubts, which the hybrid hasn't tested. A separate search, for the crystal's doping limits, found this defect lower, with a formation energy at the valence-band top of 1.96 eV at a charge of −1, though perhaps on another site. So a stable charge or a level may be missing or wrong here.", "In r²SCAN+rVV10 the crystal's bands meet or nearly do, so its step to the valence-band top is rough.", "The remaining notes are on the crystal's structure and ground state.", "The ground state's bands, in r²SCAN+rVV10, touch or overlap only slightly, and that functional can close a real gap."]}, "run_times": {"this_property": ["Our DFT code, r²SCAN single point, 2 runs (6 atoms): 9 s (64 k-points) and 33 s (576 k-points) on 4 vCPUs.", "Our DFT code, r²SCAN single point with band energies, 2 runs (6 atoms, 320 k-points): 16 s (bands at 414 k-points) and 26 s (bands at 1,353 k-points) on 16 vCPUs (AMD EPYC).", "Our DFT code, r²SCAN single point with band energies, 2 runs (6 atoms): 9 s (135 k-points, bands at 4 k-points) and 12 s (320 k-points, bands at 15 k-points) on 4 vCPUs (AMD EPYC).", "Our DFT code, HSE06 single point with band energies, 4 runs (6 atoms, 135 k-points): from 96 s (bands at 4 k-points) to 2.7 min (bands at 6 k-points) on 16 vCPUs (AMD EPYC), summing to 9.1 min.", "Our DFT code, r²SCAN DFPT permittivity and Born charges with their ground state (6 atoms, 72 k-points): 81 s on 16 vCPUs (AMD EPYC).", "Our DFT code, r²SCAN DFPT Γ-point phonons with their ground state (6 atoms, 72 k-points): 6.0 min on 16 vCPUs (AMD EPYC).", "pydefect, finite-size charge corrections, 17 runs: 2 to 3 s each on 4 vCPUs (AMD EPYC), summing to 37 s.", "Its runs, timed or not, include those on the perfect crystal, and the semilocal search for the defect's structures."]}}